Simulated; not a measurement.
{"formula": "Cr16SiC4", "space_group": "C2/m", "property": "magnetic ground state among collinear orders", "method": {"name": "r²SCAN", "program": "dft", "known_error": "On metals of V to Ni other than oxides and halides in our tests, it told rightly whether a magnet has a net moment or is an antiferromagnet in 82 of 96, made strong magnets' net moments 14% too large on average, and gave moments to 13 of 22 that have no magnetic order. Its competing phases and elements may have used any of our builds. Put on one zero, their energies agreed within 0.13 meV per atom in nine of ten, but about one magnetic run in fifty ended in another state."}, "notes": ["The moments are spins alone, and a site's is that within a sphere whose radius is about 0.4 of its atom's shortest bond.", "A label such as Cr1 counts that element's sites, in the structure's order.", "r²SCAN puts the magnetic metals Cr, Fe and Co too low in energy beside many of their compounds, so one that has been made can seem unstable, most of all where that element is among its competing phases.", "Plain r²SCAN's moments in the antiferromagnetic metals that we tested were about right where the measured ones are large, but 1 to 2 μB too high where those are about 2 μB or less. Plain r²SCAN also gives moments, small or large, to many metals that have no magnetic order.", "r²SCAN's large moments on Cr made several metals' volumes over 5% too large in our tests."], "caution": "Some of these results are doubtful; see the notes after them.", "values": {"magnetic_order": "antiferromagnetic", "kind_of_order_is_decided_in_this_method": true, "net_moment_μB_per_formula_unit": 0.0, "site_moments_μB": {"Cr1": [1.43, -1.43], "Cr2": [1.22, -1.22], "Cr3": [1.64, -1.64], "Cr4": [2.78, -2.78], "Cr5": [1.7, -1.7], "Cr6": [0.84, -0.84], "Si": [0.04, -0.04]}, "list_of_orders": [{"order": "the ground state's order (spins opposed in all of the Cr1–Cr3 pairs at 2.46 Å, all of the Cr5–Cr5 pairs at 2.54 Å, none at 2.64 Å and all of the Cr2–Cr5 pairs at 2.66 Å)", "energy_meV_per_magnetic_atom": -7.7}, {"order": "spins opposed in all of the Cr1–Cr3 pairs at 2.46 Å, all of the Cr5–Cr5 pairs at 2.54 Å, none at 2.64 Å and none of the Cr2–Cr5 pairs at 2.66 Å", "energy_meV_per_magnetic_atom": -5.9}, {"order": "spins opposed in all of the Cr1–Cr3 pairs at 2.46 Å, none of the Cr5–Cr5 pairs at 2.54 Å, none at 2.64 Å and none of the Cr2–Cr5 pairs at 2.66 Å", "energy_meV_per_magnetic_atom": 0}]}, "structure": {"cell": {"a": 10.251, "b": 7.789, "c": 6.44, "beta": 118.33}, "sites": [["Cr", "4g", 0, 0.321, 0], ["Cr", "4i", 0.116, 0, 0.2183], ["Cr", "4i", 0.2933, 0, 0.7165], ["Cr", "4i", 0.4027, 0, 0.2482], ["Cr", "8j", 0.116, 0.2715, 0.4552], ["Cr", "8j", 0.1455, 0.1562, 0.8744], ["Si", "2c", 0, 0, 0.5], ["C", "8j", 0.21, 0.2287, 0.2165]], "relaxed_in": "r²SCAN", "starting_structure": "a guess, made by putting other elements into another crystal's structure, and relaxing or resizing it with learned potentials"}, "ground_state": {"method": "r²SCAN", "program": "dft", "energy_above_hull_meV_per_atom": 102}, "notes_on_the_results": {"notes": ["By their coarse meshes of k-points, the list's energies can be several meV off.", "Spins are opposed in all of the Cr1–Cr6 pairs at 2.38 Å and in none of the Cr6–Cr6 pairs at 2.43 Å.", "This is the lowest state found from 74 collinear starts. The list's distances and energies, per Cr, are from rougher runs with fewer k-points, on the structure relaxed from parallel spins. With the two compared states relaxed and with the full k-points, this state lies 15.9 meV per Cr below the state that parallel spins led to. Some spins of a parallel start turned over by themselves, so there is no relaxed parallel state to compare with. The list leaves out further states, from +0.2 up."]}}